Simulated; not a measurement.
{"formula": "HfTiSe4", "space_group": "P2/m", "property": "one free layer's structure and bands, and the energy to peel it off the crystal", "method": {"name": "r²SCAN+rVV10, with HSE06 for the gap that is marked so", "program": "dft", "known_error": "In our tests its exfoliation energies lay within the wide scatter of measurements for three crystals and 35% under the one measurement for a fourth, the gaps of 11 monolayers were on average a fifth narrower than tunnelling spectra give on a substrate (which itself narrows them), and the ionisation energies of three dichalcogenides were within 0.15 eV of the usual values on a substrate, so that with the narrow gaps their affinities came out 0.4 to 0.6 eV too large, while wide-gap BN's ionisation energy was 1.5 eV too small. Those tests were all without HSE06."}, "notes": ["The layer's other figures leave out spin–orbit coupling.", "The shortest contact between the crystal's layers is Se–Se.", "The layer was relaxed with about 14 Å of vacuum between its images, keeping its symmetry, and wasn't tested for distortions or unstable vibrations. Its cell is converged to about 0.3% by its stress, with any steps made between relaxations in fixed cells.", "The space group and the ground state are the bulk crystal's, as are the sizes of the errors in the later notes, though their warnings about the method hold for the layer too."], "caution": "Some of these results are doubtful; see the notes after them.", "structure": {"free_layer": {"layer_group_in_its_standard_setting": "p2/m11", "cell": {"a": 3.657, "b": 6.335, "gamma": 90.0}, "columns": ["element", "x", "y", "height_Å"], "atoms": [["Hf", 0.0, 0.0, 0.0], ["Ti", 0.5, 0.5, 0.0], ["Se", 0.5, 0.8239, -1.559], ["Se", 0.0, 0.3428, -1.515], ["Se", 0.0, 0.6572, 1.515], ["Se", 0.5, 0.1761, 1.559]], "relaxed_in": "r²SCAN+rVV10"}, "bulk_crystal": {"cell": {"a": 6.129, "b": 3.657, "c": 6.335, "beta": 90.04}, "sites": [["Hf", "1a", 0, 0, 0], ["Ti", "1f", 0, 0.5, 0.5], ["Se", "2m", 0.2472, 0, 0.3429], ["Se", "2n", 0.2543, 0.5, 0.8241]], "relaxed_in": "r²SCAN+rVV10", "starting_structure": "a calculated one from the Materials Project"}}, "values": {"exfoliation_energy_meV_per_Å2": 20.2, "exfoliation_energy_meV_per_atom": 78, "layer_band_gap_eV": 0.17, "layer_gap_is_direct": true, "layer_valence_top_at": "Γ", "layer_conduction_bottom_at": "Γ", "layer_band_gap_hse06_eV": 0.6, "layer_band_gap_with_spin_orbit_eV": 0.0, "layer_ionisation_energy_eV": 5.58, "layer_electron_affinity_eV": 5.41, "layer_magnetic_order": "none", "layer_thickness_between_outermost_nuclei_Å": 3.12, "layer_strain_when_freed_percent": 0.0, "layer_spacing_in_the_crystal_Å": 6.13, "shortest_contact_between_layers_Å": 3.68}, "ground_state": {"method": "r²SCAN+rVV10", "program": "dft", "energy_above_hull_meV_per_atom": 15, "magnetic_order": "none"}, "notes_on_the_results": {"notes": ["Where the edges lie is less sure than the gap, since other valleys may come close.", "In HSE06, by the DFT code, at the same positions and without spin–orbit coupling, the layer's gap is 0.60 eV, direct or nearly so. The crystal's gap in HSE06 is 0.47 eV.", "In the DFT code's r²SCAN+rVV10, the layer's gap is none, or under 0.05 eV, with spin–orbit coupling and 0.17 eV without. The coupling may have inverted the bands, which wasn't tested.", "The remaining notes are on the crystal's structure and ground state.", "In r²SCAN+rVV10, a gap as narrow as this crystal's is often half the real one, or less."]}, "run_times": {"this_property": ["r²SCAN+rVV10 single point, 11 runs (6 atoms): from 13 s (135 k-points, spin-polarised, cell with vacuum) to 37 s (1,485 k-points) on 16 vCPUs (AMD EPYC), summing to 4.1 min.", "r²SCAN+rVV10 single point, 3 runs (6 atoms): from 10 s (30 k-points) to 21 s (45 k-points, cell with vacuum) on 4 vCPUs (AMD EPYC), summing to 52 s.", "r²SCAN+rVV10 relaxation in a fixed cell, 3 runs (6 atoms, 135 k-points, cell with vacuum): from 11 s (2 steps) to 14 s (4 steps) on 16 vCPUs (AMD EPYC), summing to 36 s.", "r²SCAN+rVV10 single point with band energies, 2 runs (6 atoms, 45 k-points, bands at 114 k-points, cell with vacuum): 10 to 12 s each on 16 vCPUs (AMD EPYC).", "r²SCAN+rVV10 single point with band energies, 2 runs (6 atoms, 45 k-points, bands at 25 k-points, cell with vacuum): 19 to 26 s each on 4 vCPUs (AMD EPYC).", "HSE06 single point with band energies, 6 runs (6 atoms, 70 k-points): from 29 s (bands at 6 k-points) to 46 s (bands at 3 k-points) on 32 vCPUs (AMD EPYC), summing to 3.3 min.", "HSE06 single point with band energies, 2 runs (6 atoms, 108 k-points): 21 s (bands at 4 k-points) and 29 s (bands at 5 k-points) on 16 vCPUs (AMD EPYC).", "HSE06 single point (6 atoms, 70 k-points): 1.8 min on 32 vCPUs (AMD EPYC).", "HSE06 single point (6 atoms, 108 k-points): 51 s on 16 vCPUs (AMD EPYC).", "r²SCAN+rVV10+SOC single point with band energies (6 atoms, 30 k-points, bands at 12 k-points): 21 s on 16 vCPUs (AMD EPYC).", "Together these used 4.8 vCPU-hours."]}}